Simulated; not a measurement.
{"material": "TiN on CdS(10-10)", "family": "semiconductors under one contact", "design": {"semiconductor": "CdS", "face": "(10-10)", "contact": "TiN"}, "name": "TiN on CdS(10-10)", "semiconductor": "CdS", "semiconductor_face": "(10-10)", "contact": "TiN", "contact_structure": "rock salt", "contact_space_group": "Fm-3m", "spin": "none, so any magnetic order is left out", "terminating_element": null, "segregated_element": null, "method": "Periodic cells of alternating semiconductor and contact, each with two interfaces and its own orientation of the contact, which takes the strain. The learned potential PET-MAD chose each cell's endings and arrangement. Our DFT code then relaxed all but the semiconductor's middle in r²SCAN (PAW, 480 eV). A barrier joins r²SCAN's Fermi level to the bulk's HSE06 band edges through the electrostatic potential in that middle, with spin–orbit coupling in the valence edge. It and the interface energy are means of the cell's two interfaces. The interface energy is against the bulk semiconductor and the strained contact, whose strain energy is the learned potential's, at the chemical potentials given, which are in the middle of any range that is left free, and against the pure element for any added atoms. That with no reservoir has each cell at the potentials that favour it least, of those that the two crystals allow. A relaxation has settled once its forces are under 0.12 eV/Å and the next step promises under 0.03 eV, or once they are under 0.35 eV/Å and two steps have gained under 0.03 eV.", "check_against_measurements": {"summary": "The calculated electron barriers were compared with 84 published values, for cleanly laid metals and a few silicides on 16 semiconductors, and their difference between two semiconductors under one contact was 0.42 eV off (root mean square), or 0.38 eV without two partly finished cases. Diamond, SiC, GaN and ZnO were then set aside, as their barriers had been 0.6 to 1.2 eV off in separate checks of changing the contact, and on the other eleven it was 0.30 eV off, against 0.58 eV for predicting none, with barriers that were 0.16 eV too low on average, and nearly 0.4 eV on ZnS, ZnTe and CdTe. The difference between two contacts on one III–V crystal was worse than predicting none, and so was that between two nitrides or other such compounds on Si or Ge. On Ge, counting a later comparison, six of the seven contacts that were calculated under 0.35 eV measure 0.49 to 0.60. The ordered alloys, InAs, GaSb, AlSb, AlP, BP, BAs, BeTe, CdSe, the polar faces of CdS, compound contacts on any of these but Si and Ge, hole barriers, interface energies and the effect of changing the face are unchecked.", "properties": {"electron barrier": {"bar": "missed, with an error in a change of 0.42 eV, against a bar of 0.40 and 1.50 for predicting no change, once two partly finished cases are counted", "least_change_taken_as_resolved": "0.45 eV"}}, "failed": {"a barrier's change between two contacts on one III–V crystal": "an error in a change of 0.22 eV, against a bar of 0.40 and 0.17 for predicting no change", "a barrier's change between two nitrides or other such compounds on Si or Ge": "an error in a change of 0.36 eV, against a bar of 0.40 and 0.26 for predicting no change"}}, "notes": ["with one cell, the barrier is that of the arrangement found, and another search could give a different one", "every interface is clean and at 0 K; the search lets the outer 3 to 4 Å of each crystal mix, which for a reactive metal can take up most or all of the contact, as that may be only 11 Å thick", "the search is short and can miss the lowest arrangement, and the barriers have no image lowering or band bending", "the k-mesh is shifted to leave out the zone's centre, so states at a band's very edge aren't sampled; a negative barrier means that the Fermi level lies in the band, and its size is rough", "VASP supplied the band edges' small steps from the k-mesh to the true extrema, and the spin–orbit shift"], "caution": "Some of these results are doubtful; see the notes after them.", "electron_barrier_eV": 0.07, "hole_barrier_eV": 2.09, "hse06_band_gap_eV": 2.16, "interface_energy_J_per_m2": 0.66, "interface_energy_with_no_reservoir_J_per_m2": 3.39, "values_are": "means over the cells", "cells_without_a_result": 0, "barrier_standard_error_eV": 0.24, "barrier_standard_error_is": "from the difference between a cell's two interfaces", "chemical_potentials_against_the_elements_eV": {"Cd": -0.81, "S": -0.81, "Ti": -1.95, "N": -1.95}, "cells": [{"contact_face": "(111)", "contact_strains_percent": [5.3, -1.2], "area_angstrom2": 56.5, "formula": "Cd22N35S29Ti42", "electron_barrier_eV": 0.07, "hole_barrier_eV": 2.09, "interface_energy_J_per_m2": 0.66, "rough_electron_barriers_at_the_semiconductors_upper_and_lower_faces_from_the_field_in_its_middle_eV": [-0.17, 0.31], "depth_of_the_deepest_atom_whose_bonding_differs_from_the_bulks_angstrom": 4.8, "k_mesh": [4, 4, 1], "largest_force_eV_per_angstrom": 0.091, "relaxation_settled": true, "thickest_mixed_layer_angstrom": 0.0, "contact_atoms": 77, "contact_atoms_over_3.6_angstrom_from_the_semiconductors": 49, "structure_from_the_learned_potential": {"lattice_angstrom": [[4.17, 6.778, 0.0], [-4.17, 6.778, 0.0], [-1.321, -1.631, 35.494]], "species": ["Ti", "Ti", "Ti", "Ti", "Ti", "Ti", "Ti", "N", "N", "N", "N", "N", "N", "N", "Ti", "Ti", "Ti", "Ti", "Ti", "Ti", "Ti", "S", "S", "S", "S", "S", "S", "Cd", "Cd", "Cd", "S", "Cd", "S", "Cd", "S", "Cd", "S", "Cd", "S", "Cd", "S", "Cd", "S", "Cd", "S", "Cd", "S", "Cd", "S", "Cd", "S", "Cd", "S", "Cd", "S", "Cd", "S", "Cd", "S", "Cd", "S", "S", "S", "Cd", "Cd", "Cd", "Cd", "S", "S", "S", "S", "S", "Ti", "Ti", "Ti", "Ti", "Ti", "Ti", "Ti", "N", "N", "N", "N", "N", "N", "N", "Ti", "Ti", "Ti", "Ti", "Ti", "Ti", "Ti", "N", "N", "N", "N", "N", "N", "N", "Ti", "Ti", "Ti", "Ti", "Ti", "Ti", "Ti", "N", "N", "N", "N", "N", "N", "N", "Ti", "Ti", "Ti", "Ti", "Ti", "Ti", "Ti", "N", "N", "N", "N", "N", "N", "N"], "cartesian_positions_angstrom": [[0.201, 13.147, -13.711], [1.424, 5.422, -13.706], [0.82, 2.485, -13.706], [2.032, 8.305, -13.704], [-0.936, 7.355, -13.706], [-0.4, 10.257, -13.695], [-1.55, 4.433, -13.689], [0.822, 11.524, -12.527], [-0.357, 5.716, -12.513], [-2.737, 7.662, -12.514], [2.022, 3.779, -12.494], [2.624, 6.696, -12.491], [0.232, 8.628, -12.5], [-0.951, 2.833, -12.491], [-2.191, 6.101, -11.471], [1.341, 9.864, -11.425], [0.356, 4.098, -11.417], [3.236, 5.075, -11.322], [-0.354, 1.228, -11.328], [0.833, 6.984, -11.342], [-1.548, 8.95, -11.267], [0.346, 13.069, -9.776], [2.081, 8.427, -9.758], [-0.979, 7.155, -9.771], [1.443, 5.389, -9.704], [0.808, 2.552, -9.718], [-0.276, 10.207, -9.705], [1.994, 6.94, -7.586], [-2.102, 6.071, -7.458], [-0.7, 3.397, -6.568], [0.008, 0.85, -6.594], [0.618, 10.224, -6.678], [-0.136, 7.701, -6.554], [0.0, 0.003, -4.214], [0.0, 11.004, -4.214], [0.0, 6.781, -4.214], [0.0, 4.226, -4.214], [2.085, 3.392, -3.01], [-2.085, 7.615, -3.01], [-2.085, 3.392, -3.01], [2.085, 7.615, -3.01], [-2.085, 6.781, -0.602], [-2.085, 4.226, -0.602], [2.085, 6.781, -0.602], [2.085, 4.226, -0.602], [0.0, 10.169, 0.602], [0.0, 7.615, 0.602], [0.0, 3.392, 0.602], [0.0, 0.837, 0.602], [0.0, 6.781, 3.01], [0.0, 4.226, 3.01], [0.0, 0.003, 3.01], [0.0, 11.004, 3.01], [-2.085, 3.392, 4.214], [2.085, 7.615, 4.214], [2.085, 3.392, 4.214], [-2.085, 7.615, 4.214], [2.144, 6.646, 6.504], [2.188, 4.135, 6.71], [-2.132, 6.722, 6.588], [-2.167, 4.197, 6.691], [-0.044, 0.976, 7.59], [0.042, 7.461, 7.646], [-0.005, 3.527, 7.778], [0.027, 10.011, 8.034], [0.428, 6.742, 9.955], [-0.465, 0.846, 9.975], [2.976, 4.94, 10.491], [0.009, 3.843, 10.484], [1.223, 9.528, 10.496], [-2.387, 5.814, 10.544], [-1.792, 8.664, 10.553], [-1.761, 4.147, 12.108], [-0.585, 9.964, 12.128], [1.231, 5.118, 12.164], [0.655, 2.259, 12.196], [0.048, 12.84, 12.218], [1.792, 8.04, 12.237], [-1.245, 7.066, 12.248], [-1.168, 2.53, 13.302], [-0.573, 5.434, 13.303], [0.627, 11.245, 13.306], [1.819, 3.517, 13.312], [0.025, 8.351, 13.311], [2.412, 6.412, 13.324], [-2.956, 7.384, 13.339], [0.018, 3.823, 14.492], [-1.165, 11.564, 14.5], [1.222, 9.644, 14.5], [-0.557, 0.921, 14.506], [0.619, 6.719, 14.506], [-2.346, 5.743, 14.518], [-1.744, 8.68, 14.514], [0.042, 12.85, 15.739], [0.639, 2.204, 15.739], [1.235, 5.105, 15.734], [-1.738, 4.134, 15.739], [1.83, 8.01, 15.734], [-1.148, 7.043, 15.74], [-0.547, 9.95, 15.741], [-1.143, 2.52, 16.954], [-0.545, 5.422, 16.951], [0.051, 8.33, 16.956], [-2.927, 7.36, 16.955], [0.648, 11.23, 16.948], [1.839, 3.486, 16.948], [2.434, 6.392, 16.955], [-0.529, 0.894, 18.15], [0.069, 3.799, 18.149], [0.661, 6.703, 18.149], [-2.318, 5.735, 18.15], [1.258, 9.608, 18.15], [-1.721, 8.64, 18.15], [-1.124, 11.544, 18.15], [-1.713, 4.113, 19.35], [-1.116, 7.018, 19.354], [-0.516, 9.921, 19.351], [0.67, 2.176, 19.352], [0.075, 12.828, 19.356], [1.265, 5.084, 19.356], [1.863, 7.985, 19.348], [-1.1, 2.491, 20.561], [-0.503, 5.398, 20.559], [0.086, 8.3, 20.564], [-2.891, 7.332, 20.56], [0.687, 11.207, 20.561], [1.873, 3.458, 20.556], [2.472, 6.365, 20.558]]}, "structure_relaxed_in_r2scan": {"lattice_angstrom": [[4.17, 6.778, 0.0], [-4.17, 6.778, 0.0], [-1.388, -1.626, 35.476]], "species": ["Ti", "Ti", "Ti", "Ti", "Ti", "Ti", "Ti", "N", "N", "N", "N", "N", "N", "N", "Ti", "Ti", "Ti", "Ti", "Ti", "Ti", "Ti", "S", "S", "S", "S", "S", "S", "Cd", "Cd", "Cd", "S", "Cd", "S", "Cd", "S", "Cd", "S", "Cd", "S", "Cd", "S", "Cd", "S", "Cd", "S", "Cd", "S", "Cd", "S", "Cd", "S", "Cd", "S", "Cd", "S", "Cd", "S", "Cd", "S", "Cd", "S", "S", "S", "Cd", "Cd", "Cd", "Cd", "S", "S", "S", "S", "S", "Ti", "Ti", "Ti", "Ti", "Ti", "Ti", "Ti", "N", "N", "N", "N", "N", "N", "N", "Ti", "Ti", "Ti", "Ti", "Ti", "Ti", "Ti", "N", "N", "N", "N", "N", "N", "N", "Ti", "Ti", "Ti", "Ti", "Ti", "Ti", "Ti", "N", "N", "N", "N", "N", "N", "N", "Ti", "Ti", "Ti", "Ti", "Ti", "Ti", "Ti", "N", "N", "N", "N", "N", "N", "N"], "cartesian_positions_angstrom": [[0.196, 13.158, -13.664], [1.43, 5.427, -13.652], [0.824, 2.486, -13.667], [2.03, 8.337, -13.668], [-0.946, 7.388, -13.666], [-0.422, 10.28, -13.631], [-1.537, 4.467, -13.654], [0.821, 11.545, -12.499], [-0.35, 5.743, -12.487], [-2.728, 7.655, -12.468], [1.979, 3.805, -12.453], [2.62, 6.716, -12.463], [0.265, 8.659, -12.458], [-0.958, 2.845, -12.478], [-2.172, 6.082, -11.396], [1.373, 9.916, -11.356], [0.288, 4.114, -11.348], [3.227, 5.071, -11.278], [-0.33, 1.241, -11.298], [0.819, 7.0, -11.305], [-1.561, 8.982, -11.256], [0.325, 13.09, -9.732], [2.099, 8.453, -9.718], [-0.965, 7.198, -9.729], [1.444, 5.406, -9.664], [0.808, 2.556, -9.674], [-0.285, 10.228, -9.651], [2.03, 6.921, -7.61], [-2.129, 6.133, -7.521], [-0.736, 3.427, -6.603], [0.013, 0.892, -6.551], [0.527, 10.237, -6.786], [-0.106, 7.697, -6.532], [0.0, 0.003, -4.214], [0.0, 11.004, -4.214], [0.0, 6.781, -4.214], [0.0, 4.226, -4.214], [2.085, 3.392, -3.01], [-2.085, 7.615, -3.01], [-2.085, 3.392, -3.01], [2.085, 7.615, -3.01], [-2.085, 6.781, -0.602], [-2.085, 4.226, -0.602], [2.085, 6.781, -0.602], [2.085, 4.226, -0.602], [0.0, 10.169, 0.602], [0.0, 7.615, 0.602], [0.0, 3.392, 0.602], [0.0, 0.837, 0.602], [0.0, 6.781, 3.01], [0.0, 4.226, 3.01], [0.0, 0.003, 3.01], [0.0, 11.004, 3.01], [-2.085, 3.392, 4.214], [2.085, 7.615, 4.214], [2.085, 3.392, 4.214], [-2.085, 7.615, 4.214], [2.145, 6.654, 6.512], [2.199, 4.144, 6.707], [-2.116, 6.747, 6.612], [-2.167, 4.223, 6.68], [-0.04, 1.021, 7.547], [0.059, 7.519, 7.624], [-0.006, 3.572, 7.801], [0.044, 10.081, 8.111], [0.431, 6.73, 9.942], [-0.446, 0.864, 9.957], [2.999, 4.934, 10.472], [0.021, 3.839, 10.489], [1.251, 9.513, 10.494], [-2.367, 5.784, 10.537], [-1.764, 8.655, 10.546], [-1.757, 4.144, 12.136], [-0.562, 9.933, 12.139], [1.29, 5.091, 12.172], [0.7, 2.252, 12.201], [0.075, 12.811, 12.212], [1.817, 8.053, 12.257], [-1.239, 7.034, 12.242], [-1.143, 2.508, 13.317], [-0.533, 5.428, 13.309], [0.641, 11.238, 13.328], [1.825, 3.51, 13.331], [0.058, 8.319, 13.32], [2.425, 6.414, 13.311], [-2.938, 7.368, 13.337], [0.02, 3.796, 14.505], [-1.153, 11.546, 14.504], [1.244, 9.639, 14.509], [-0.502, 0.886, 14.511], [0.639, 6.705, 14.533], [-2.322, 5.739, 14.534], [-1.702, 8.674, 14.501], [0.04, 12.847, 15.753], [0.64, 2.198, 15.756], [1.241, 5.1, 15.742], [-1.73, 4.13, 15.743], [1.83, 8.006, 15.745], [-1.156, 7.046, 15.752], [-0.545, 9.944, 15.752], [-1.186, 2.509, 16.977], [-0.539, 5.413, 16.976], [0.035, 8.311, 16.992], [-2.94, 7.361, 16.984], [0.65, 11.239, 16.969], [1.812, 3.495, 16.976], [2.421, 6.399, 16.992], [-0.541, 0.904, 18.166], [0.041, 3.798, 18.171], [0.639, 6.707, 18.162], [-2.342, 5.744, 18.163], [1.226, 9.618, 18.167], [-1.746, 8.653, 18.168], [-1.148, 11.544, 18.165], [-1.741, 4.132, 19.338], [-1.138, 7.026, 19.343], [-0.536, 9.925, 19.35], [0.643, 2.186, 19.362], [0.036, 12.835, 19.358], [1.227, 5.122, 19.362], [1.848, 7.994, 19.335], [-1.154, 2.511, 20.583], [-0.558, 5.411, 20.586], [0.037, 8.318, 20.585], [-2.938, 7.354, 20.578], [0.644, 11.22, 20.576], [1.825, 3.472, 20.577], [2.422, 6.38, 20.582]]}}], "notes_on_the_results": {"notes": ["in cell 1 the two interfaces together are rich in the semiconductor's anions, as the search could choose among a face's endings and add atoms; a real contact with fewer to draw on could have another barrier", "at electron barriers under 0.18 eV the Fermi level is inside r²SCAN's own conduction band, whose electrons may hold the barrier up", "the search could add or remove atoms at the chemical potentials given, as if from a reservoir, and the interface energy includes what that gained; had the two crystals been their only source, with pure elements left over, the same cells would give 3.39 J/m², or less if those elements reacted in turn", "the calculated gap is 0.2 to 0.4 eV narrower than the measured one"]}, "run_times": ["structure search with the learned potential PET-MAD, 4 runs (128 to 218 atoms): 945 to 1,360 s each on 16 vCPUs (AMD EPYC).", "r²SCAN relaxation in our DFT code (128 atoms): 174 s on 16 vCPUs (AMD EPYC).", "r²SCAN single point in our DFT code (128 atoms): 246 s on 16 vCPUs (AMD EPYC)."]}